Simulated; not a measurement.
{"formula": "Hf3ZrN", "space_group": "Cm", "property": "orbital make-up of the electronic states", "method": {"name": "r²SCAN, with Löwdin's projections of the states", "program": "our DFT code", "known_error": "In our tests on 61 crystals, our DFT code and VASP agreed within 0.05 eV on a centre and 1 point on a share nine times in ten, but another choice of orbitals often changes a share by 10 to 60% of itself, and typically moves a centre by 0.1 eV, or by 0.3 for an early metal's d and 0.7 for a metal's p."}, "notes": ["Our DFT code projects the states on free atoms' orbitals, made orthogonal by Löwdin's method, and our own script averages over energy, so counts and shares are approximate.", "A shell's centre is the mean energy of the middle 80% of its filled states, over all its element's atoms, and its marks are the means around their 10% and 90% points. Its count includes its share of the bonds, so a formally empty shell has one too.", "What a shell has below the lowest energy that is counted, as in the 2s bands of N, O and F, is left out, so its count can be short.", "Energies are from the Fermi level, and states are counted down to −12 eV. A shell may have gaps between its marks, so its centre is a mean and needn't be a level. Weight in a distant band can pull a mark far out, and the centre too.", "Densities of states are of both spins, and are converged to about 5%, except beside narrow peaks and in dips. Those at the Fermi level are averaged over about 0.1 eV, so beside a steep edge they take in its tail.", "The rest of the states lies in shells that aren't named, such as most elements' outer s, or in no orbital, as between the atoms. Most metals' empty p shells aren't projected on, so their neighbours' counts and shares take in part of that weight.", "These states are calculated without spin–orbit coupling, which would split Hf 5d."], "structure": {"cell": {"a": 10.359, "b": 6.42, "c": 5.659, "beta": 90.04}, "sites": [["Hf", "2a", 0, 0, 0], ["Hf", "2a", 0.2444, 0, 0.6499], ["Hf", "4b", 0.2459, 0.2452, 0.1738], ["Hf", "4b", 0.4952, 0.2498, 0.4786], ["Zr", "2a", 0.4918, 0, 0.9968], ["Zr", "2a", 0.7466, 0, 0.6806], ["N", "2a", 0.1145, 0, 0.3294], ["N", "2a", 0.3757, 0, 0.3321]], "relaxed_in": "r²SCAN", "starting_structure": "a calculated one from the Alexandria database"}, "values": {"filled_shells": {"Hf 5d": {"electrons_per_atom": 2.8, "centre_eV": -1.84, "lower_mark_eV": -5.4, "upper_mark_eV": -0.4}, "Zr 4d": {"electrons_per_atom": 3.0, "centre_eV": -1.36, "lower_mark_eV": -3.3, "upper_mark_eV": -0.3}, "N 2p": {"electrons_per_atom": 4.1, "centre_eV": -5.13, "lower_mark_eV": -6.3, "upper_mark_eV": -2.6}}, "states_at_the_fermi_level_per_eV_per_atom": 0.3, "mean_states_per_eV_per_atom_in_ranges_from_the_fermi_level": {"−1.5 to 0 eV": 0.9, "−0.3 to 0 eV": 0.65, "0 to 0.3 eV": 0.44, "0 to 1.5 eV": 0.73}, "shares_at_the_fermi_level_percent": {"Hf 5d": 61, "Zr 4d": 27, "N 2p": 2, "the rest": 10}, "states_at_the_fermi_level_per_eV_per_atom_of_its_element": {"Hf 5d": 0.31, "Zr 4d": 0.41, "N 2p": 0.032}}, "ground_state": {"method": "r²SCAN", "program": "our DFT code", "energy_above_hull_meV_per_atom": 39, "magnetic_order": "none"}, "notes_on_the_results": {"notes": ["Within 1.5 eV of the Fermi level the density of states, per eV and atom and averaged over about 0.1 eV, is highest (1.17) at −0.80 eV. It stays above half of that from −2.33 to −0.08 eV, which reaches beyond those 1.5 eV. Within 1.5 eV of the Fermi level it is lowest (0.26) at +0.05 eV."]}, "run_times": {"this_property": ["Our DFT code, r²SCAN single point with density of states (10 atoms, 7×7×7 k-mesh, 12×12×12 k-mesh for the density of states): 1.7 min on 16 vCPUs (AMD EPYC)."]}}